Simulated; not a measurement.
{"formula": "CoCuSb2", "space_group": "P-3m1", "property": "Mössbauer parameters", "of": {"nucleus": "121Sb"}, "method": {"name": "r²SCAN", "program": "dft", "known_error": "In our tests its isomer shifts missed 16 measured ones by 0.5 mm/s on average, and its quadrupole couplings missed 83 measured ones of various elements, three of them Sb's, by 10% in the median."}, "notes": ["The parameters are for atoms at rest. Velocities are for the γ ray of 37.13 keV. The coupling is eQVzz, for the ground level's tabulated quadrupole moment Q of −543 mb (Stone, IAEA, INDC(NDS)-0833, 2021).", "The hyperfine field rests on the calculated magnetic order, leaves out its orbital and dipolar parts, and isn't given as a value. At Sb in Pd₂MnSb it was 15% too large (Phys. Rev. C 13, OSTI 7362589).", "The isomer shift is against InSb, from the density at the nucleus by a straight line that is fitted to the measured shifts of 16 sites. In our tests that line put InSb itself at +0.47 mm/s, and not at zero. How well it ranks similar crystals hasn't been tested.", "Spin–orbit coupling is left out, which can move the gradients at and beside Sb. In our tests it moved some heavy elements' by next to nothing, and Bi's in Bi₂Se₃ by over half.", "The gradients are those of the magnetic state, whose order, uneven filling of the orbitals or slight distortion can give a site a gradient or an asymmetry that the structure's symmetry forbids.", "The remaining notes are on the crystal's structure and ground state.", "r²SCAN puts the magnetic metals Cr, Fe and Co too low in energy beside many of their compounds, so one that has been made can seem unstable, most of all where that element is among its competing phases."], "caution": "The crystal's structure or ground state is in some doubt; see the notes after the results.", "values": {"sites": {"Sb": {"isomer_shift_mm_per_s": 0.31, "quadrupole_coupling_mm_per_s": -4.77, "Vzz_1e21_V_per_m2": 10.9, "asymmetry": 0, "Vzz_axis": "along c", "contact_hyperfine_field_T": null}}}, "structure": {"cell": {"a": 4.003, "c": 5.143}, "sites": [["Co", "1a", 0, 0, 0], ["Cu", "1b", 0, 0, 0.5], ["Sb", "2d", "1/3", "2/3", 0.2203]], "relaxed_in": "r²SCAN", "starting_structure": "a calculated one, made by putting other elements into a structure from the Materials Project or the Crystallography Open Database and relaxing it with the learned potential PET-OMat"}, "ground_state": {"method": "r²SCAN", "program": "dft", "energy_above_hull_meV_per_atom": 91, "magnetic_order": "ferromagnetic", "kind_of_order_is_decided_in_this_method": false}, "notes_on_the_results": {"notes": ["At Sb the calculation gives a contact hyperfine field of +9.9 T, counted as positive along the crystal's net spin moment.", "By Löwdin's projections, Sb's valence shell holds 1.71 s and 3.51 p electrons, of which the p orbital along the axis of Vzz holds 1.11 electrons, and the two across it 1.20 each on average. These counts move charge from anions to cations, so they compare only between sites with like neighbours, and to about 0.03 electron. In our tests an imbalance of under 0.2 electron followed the gradient poorly. In a few test crystals an s electron was worth about −19 mm/s of shift, and a p electron +1.", "The remaining notes are on the crystal's structure and ground state.", "The magnetic order is undecided, since the lowest states are too close to rank with confidence. DFT often gives a metal weak moments that the real one lacks, so this one's may not be real."]}, "run_times": {"this_property": ["r²SCAN single point with electric field gradients, 2 runs (4 atoms, spin-polarised): 37 s (6,174 k-points) and 2.5 min (16,896 k-points) on 16 vCPUs.", "r²SCAN single point (4 atoms, 3,757 k-points, spin-polarised): 35 s on 16 vCPUs (Intel Xeon).", "Together these used 59 vCPU-minutes."]}}